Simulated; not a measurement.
{"formula": "Sr2Pd5Sb2", "space_group": "P4/mmm", "property": "optical response and colour of a metal", "method": {"name": "r²SCAN", "program": "dft", "known_error": "In our tests on 21 metals, its reflectance near 633 nm missed the measured one by 4 percentage points in the median, but by 19 to 28 in copper, TiN and AuAl₂, and in an earlier test by 38 in VN."}, "notes": ["The spectrum is that of independent particles, without local fields or spin–orbit coupling. The free electrons' damping isn't calculated, but taken as 0.1 eV. The transitions between bands are smeared by 0.1 eV, and their lifetimes, which would smooth peaks and dips, are left out.", "A reflectance is a flat surface's at normal incidence, and the colour is that of its mirror reflection in daylight. They and ε are means over polarisations. The film is free-standing and has that mean ε, and the sunlight is AM1.5G. The sphere is far smaller than the wavelength, and a value for a range is a mean over photon energy. The dip is the lowest clear local minimum from 390 to 750 nm, and its place is only rough.", "The lowest plasmon is taken as the first energy at which ε₁ rises through zero with an ε₂ under 2, or under 5 if that zero is sharp. The strongest peak of energy loss can lie far higher. Over 8 eV ε₁ often grazes zero, so the plasmon can be many eV wide, and another zero could have counted. Its energy hasn't been tested against measurement."], "structure": {"cell": {"a": 4.763, "c": 8.701}, "sites": [["Sr", "1a", 0, 0, 0], ["Sr", "1b", 0, 0, 0.5], ["Pd", "1c", 0.5, 0.5, 0], ["Pd", "4i", 0, 0.5, 0.2086], ["Sb", "2h", 0.5, 0.5, 0.3259]], "relaxed_in": "r²SCAN", "starting_structure": "a calculated one from the Alexandria database"}, "values": {"unscreened_plasma_energy_of_free_electrons_eV": 4.68, "least_unscreened_plasma_energy_over_polarisations_eV": 4.58, "polarisation_of_plasmon_and_onset": "none, as they are those of the mean ε", "lowest_plasmon_eV": 11.33, "interband_onset_eV": null, "reflectance_percent": {"450 nm": 50, "550 nm": 47, "633 nm": 41, "650 nm": 39}, "permittivity_at_633_nm": {"ε1": 3.9, "ε2": 9.7}, "dip_in_reflectance": {"wavelength_nm": 690, "reflectance_percent": 37}, "interband_ε2": {"0.5 eV": 19, "0.75 eV": 19, "1 eV": 25, "1.25 eV": 13, "1.5 eV": 7.3, "2 eV": 10, "3 eV": 8.4, "5 eV": 5.0}, "colour_CIELAB": {"L*": 73, "a*": -3, "b*": -3, "C*": 4}, "sunlight_absorbed_by_an_opaque_piece_percent": 46, "daylight_through_a_10_nm_film_percent": 33, "width_of_hyperbolic_range_eV": 0.0, "absorption_of_a_small_sphere_in_water_um2_per_um3": {"400 to 700 nm": 21, "700 to 1350 nm": 11}, "mean_interband_ε2_from_800_to_2500_nm": 17}, "ground_state": {"method": "r²SCAN", "program": "dft", "energy_above_hull_meV_per_atom": 100, "magnetic_order": "none"}, "notes_on_the_results": {"notes": ["The free electrons' plasma energy is 4.68 eV (4.6 across c and 4.9 along c). The mean ε₁ first rises through zero at 1.70 eV, but with an ε₂ of 8.3 that is too damped to count as a plasmon. The lowest zero that is sharp, or has little loss, is the plasmon at 11.33 eV.", "Up to 8 eV, the mean ε₂ of the transitions between bands has local peaks of 27 at 0.9 eV, 14 at 2.4 eV and 5.8 at 7.0 eV. It is already over 1 at 0.3 eV, the lowest energy that is looked at, so no onset is given. A clear window, in which it stays under 1 just above the plasmon, is looked for only where the plasmon lies under 5 eV.", "At 633 nm, by axis, ε is 8.0 + 9.0i across c and −4.2 + 11i along c. Depending on the polarisation, it reflects 35% across c and 53% along c, a contrast of 19 points by the unrounded values.", "Between 0.5 and 5 eV, a small sphere of it in water absorbs with its most prominent peak at 1.64 eV, where its cross-section for each volume is 16 μm² per μm³ and ε is −6.4 + 9.2i for the polarisation that absorbs most. By 5 eV that cross-section has risen further, to 65. The sphere's plasmon needs ε₁ near −3.5 and a small ε₂.", "From 1.54 eV to 2.53 eV, ε₁ is negative for one polarisation and positive for another, and that is the widest of several such stretches. But to count as hyperbolic it has to be larger in size than ε₂ in both, and no such range is 0.05 eV wide. Within that stretch it comes nearest at 1.92 eV, where ε is 7.3 + 8.1i across c and −4.4 + 11i along c."]}, "run_times": {"this_property": ["r²SCAN single point with independent-particle optics (9 atoms, 294 k-points, 147-point k-mesh for the optics, 163 bands, k·p interpolation between the k-points): 93 s on 4 vCPUs (Intel Xeon)."]}}